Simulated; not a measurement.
{"formula": "(NH4)2Mo4O13", "space_group": "P-1", "property": "relaxed structure and formation energy", "method": {"name": "r²SCAN+rVV10", "program": "dft", "known_error": "On molecular and organic crystals with hydrogen in our tests, none with a Hubbard U, it put 14 formation energies 0.1 eV per atom below their measured enthalpies, and made volumes 5% too small, on average. Its competing phases and elements may have used any of our builds. Put on one zero, their energies agreed within 0.13 meV per atom in nine of ten, but about one magnetic run in fifty ended in another state."}, "notes": ["The hull is built from a list of measured and predicted phases of these elements, in the same method. Most of those were relaxed by a learned potential and then loosely by DFT, which in a few left the potential's cell as it was.", "In our tests the cohesive energies of 22 transition metals missed by 0.4 eV per atom on average, and a compound carries its elements' errors in proportion.", "The formation energy leaves out zero-point energy, which matters with so much hydrogen, and in our tests those of compounds rich in N–H bonds lay 0.06 to 0.19 eV per atom below their measured enthalpies.", "A label such as N1 counts that element's sites, in the structure's order.", "In a wide-gap oxide of Ti, V, Nb, Ta, Mo or W, the gap in r²SCAN+rVV10 is typically 0 to 15% below the measured edge of absorption, by our tests."], "values": {"formation_energy_eV_per_atom": -1.513, "energy_above_hull_meV_per_atom": 0, "cohesive_energy_eV_per_atom": 4.82, "band_gap_eV": 3.52, "gap_is_direct": false, "least_direct_gap_eV": 3.56, "density_g_per_cm3": 3.61, "volume_Å3_per_atom": 10.71, "magnetic_order": "none", "dimensions_of_bonding": 1, "is_polar": false, "nearest_neighbours_Å": {"N–H": 1.02, "Mo–O": 1.69, "H–O": 1.82}, "neighbours": {"N1 and N2": "4 H at 1.02 to 1.03 Å", "H1, H4, H5, H6, H7 and H8": "1 N at 1.03 Å, facing 1 O at 1.82 to 1.98 Å (N–H···O 155 to 175°)", "H2": "1 N at 1.02 Å, facing 1 O at 2.29 Å (N–H···O 141°)", "H3": "1 N at 1.02 Å, facing 1 O at 2.00 Å (N–H···O 162°)", "Mo1": "6 O (5 at 1.71 to 2.13 and 1 at 2.48 Å) [MoO₆ octahedron, uneven bonds, angles 74 to 106°]", "Mo2": "6 O (2 at 1.69 to 1.72, 2 at 1.94 to 1.98 and 2 at 2.27 Å, the nearest two 104° apart) [MoO₆ octahedron, uneven bonds, angles 70 to 108°]", "Mo3 and Mo4": "6 O (4 at 1.69 to 1.98 and 2 at 2.28 to 2.35 Å) [MoO₆ octahedron, uneven bonds, angles 70 to 106°]", "O1, O2, O3, O4, O5, O11 and O12": "1 Mo at 1.69 to 1.73 Å", "O6": "3 Mo (1 at 1.96, 1 at 1.98 and 1 at 2.35 Å, the nearest two 113° apart)", "O7": "2 Mo at 1.74 and 2.30 Å (120° apart)", "O8": "3 Mo (1 at 1.88, 1 at 2.13 and 1 at 2.27 Å)", "O9": "4 Mo (1 at 1.89 and 3 at 2.28 to 2.48 Å)", "O10": "3 Mo (1 at 1.94, 1 at 1.98 and 1 at 2.27 Å, the nearest two 146° apart)", "O13": "1 H at 1.82 Å (bonded to another atom) and 2 Mo at 1.89 and 1.94 Å (Mo–O–Mo 120°)"}, "shortest_distances_of_other_pairs_Å": {"Mo–Mo": 3.22}, "lowest_mixture_of_other_formulas": [{"formula": "(NH4)2MoO4", "space_group": "P2_1/c", "share_of_atoms": 0.427, "formation_energy_eV_per_atom": -1.036, "structure_is_from": "the Materials Project"}, {"formula": "Mo4O11", "space_group": "P2_1/c", "share_of_atoms": 0.385, "formation_energy_eV_per_atom": -2.121, "structure_is_from": "OQMD"}, {"formula": "MoO3·2H2O", "space_group": "P2_1/c", "share_of_atoms": 0.171, "formation_energy_eV_per_atom": -1.485, "structure_is_from": "the Materials Project"}, {"formula": "N2", "space_group": "P4_2/mnm", "share_of_atoms": 0.017, "formation_energy_eV_per_atom": -0.047, "structure_is_from": "the Materials Project"}], "energy_above_that_mixture_meV_per_atom": 0}, "measured": ["Measured at 295 K: a = 8.267 Å, b = 8.356 Å, c = 10.259 Å, α = 104.70°, β = 106.04° and γ = 109.62° (Najafi et al., RSC Advances, 2016; COD 7224647). The relaxed volume is 2.4% smaller. In the measured cell, the relaxed fractional coordinates put every atom but H within 0.09 Å of its measured place, and every H within 0.45 Å. A measured place of H is often rough, above all where it was found with X-rays, which hardly see H and put it too near the atom that it is bonded to.", "Measured: volume 10.94 Å³/atom (diffraction).", "Measured: volume 10.98 Å³/atom (295 K, diffraction)."], "structure": {"cell": {"a": 8.222, "b": 8.239, "c": 10.104, "alpha": 104.18, "beta": 105.66, "gamma": 109.33}, "sites": [["N", "2i", 0.1268, 0.0743, 0.3178], ["N", "2i", 0.1825, 0.6439, 0.4206], ["H", "2i", 0.0522, 0.1392, 0.2723], ["H", "2i", 0.1125, 0.0756, 0.4152], ["H", "2i", 0.0797, 0.9409, 0.2475], ["H", "2i", 0.0861, 0.6116, 0.3182], ["H", "2i", 0.1485, 0.5327, 0.4531], ["H", "2i", 0.1824, 0.7557, 0.4934], ["H", "2i", 0.265, 0.146, 0.3361], ["H", "2i", 0.3125, 0.675, 0.4155], ["Mo", "2i", 0.2716, 0.4587, 0.9633], ["Mo", "2i", 0.2732, 0.854, 0.9504], ["Mo", "2i", 0.4188, 0.5071, 0.7047], ["Mo", "2i", 0.4404, 0.1181, 0.7236], ["O", "2i", 0.044, 0.3356, 0.8422], ["O", "2i", 0.0761, 0.7301, 0.7912], ["O", "2i", 0.1922, 0.3853, 0.5758], ["O", "2i", 0.2084, 0.9875, 0.6093], ["O", "2i", 0.2126, 0.9961, 0.0578], ["O", "2i", 0.2795, 0.6962, 0.07], ["O", "2i", 0.2928, 0.3801, 0.1088], ["O", "2i", 0.3738, 0.6422, 0.8589], ["O", "2i", 0.3978, 0.3494, 0.8662], ["O", "2i", 0.4294, 0.0192, 0.8825], ["O", "2i", 0.4434, 0.9891, 0.3497], ["O", "2i", 0.4774, 0.3382, 0.3651], ["O", "2i", 0.4968, 0.6854, 0.3462]], "relaxed_in": "r²SCAN+rVV10", "before_relaxation": {"source": "a measured one from the Crystallography Open Database", "space_group": "P-1", "cell": {"a": 8.267, "b": 8.356, "c": 10.259, "alpha": 104.7, "beta": 106.04, "gamma": 109.62}, "sites": [["N", "2i", 0.1276, 0.0749, 0.3107], ["N", "2i", 0.1852, 0.6437, 0.4206], ["H", "2i", 0.079, 0.112, 0.248], ["H", "2i", 0.093, 0.095, 0.381], ["H", "2i", 0.094, 0.9609, 0.271], ["H", "2i", 0.12, 0.629, 0.3351], ["H", "2i", 0.154, 0.541, 0.429], ["H", "2i", 0.166, 0.715, 0.483], ["H", "2i", 0.2457, 0.132, 0.343], ["H", "2i", 0.2995, 0.69, 0.435], ["Mo", "2i", 0.2733, 0.4604, 0.963], ["Mo", "2i", 0.2765, 0.8503, 0.947], ["Mo", "2i", 0.4181, 0.5021, 0.7075], ["Mo", "2i", 0.4419, 0.1216, 0.7281], ["O", "2i", 0.0477, 0.336, 0.8378], ["O", "2i", 0.0806, 0.7235, 0.7878], ["O", "2i", 0.1923, 0.3804, 0.5774], ["O", "2i", 0.2094, 0.9922, 0.6174], ["O", "2i", 0.2104, 0.9869, 0.0507], ["O", "2i", 0.2795, 0.6946, 0.0686], ["O", "2i", 0.2856, 0.3753, 0.1012], ["O", "2i", 0.3754, 0.6412, 0.8597], ["O", "2i", 0.4014, 0.3518, 0.8665], ["O", "2i", 0.4314, 0.0203, 0.8841], ["O", "2i", 0.4504, 0.9908, 0.3485], ["O", "2i", 0.4776, 0.3453, 0.3603], ["O", "2i", 0.4954, 0.6873, 0.344]]}}, "notes_on_the_results": {"notes": ["DFT reaches this structure both by itself and after a learned potential has taken the relaxation's first steps. No distortion of lower symmetry was looked for, except any that an order of spins or orbitals brings, so the crystal may be unstable against one.", "Through its 6 O, Mo1 shares edges with 5 Mo, and a corner with 1 Mo (Mo–O–Mo 157°). Through their 6 O, Mo2 and Mo4 each share edges with 3 Mo, and corners with 2 Mo (Mo–O–Mo 146 to 157°). Through its 6 O, Mo3 shares edges with 3 Mo, and a corner with 1 Mo (Mo–O–Mo 151°). That count leaves out N.", "The strongest bonds, judged by their lengths, form chains and separate NH₄ groups, and the shortest contact between those is H–O at 1.82 Å. Between atoms other than H it is N–O at 2.80 Å.", "The formation energy is relative to N₂ molecules, H₂ molecules, bcc Mo and O₂ molecules.", "No moments survive from a start with parallel spins.", "The band gap is indirect, from Γ to a point near k = (−0.14, 0.29, 0.36). The least direct gap lies at a point near k = (−0.07, 0.24, 0.36). Here k is in the reciprocal axes of the conventional cell."]}, "run_times": {"relaxation_and_ground_state": ["The learned potential PET-MAD, first guess at the structure, which DFT may not use (54 atoms): 43 s on 4 vCPUs (AMD EPYC).", "r²SCAN+rVV10 single point, 2 runs (54 atoms, 18 k-points, spin-polarised): 17 to 19 s each on 16 vCPUs (AMD EPYC).", "r²SCAN+rVV10 relaxation, 3 runs (54 atoms): from 37 s (80 k-points, 2 steps) to 47 s (18 k-points, 12 steps) on 16 vCPUs (AMD EPYC), summing to 2.1 min.", "r²SCAN+rVV10 single point with band energies, 3 runs (54 atoms, 18 k-points): from 18 s (bands at 31 k-points) to 43 s (bands at 97 k-points) on 16 vCPUs, summing to 80 s.", "Together these used 68 vCPU-minutes."]}}